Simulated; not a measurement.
{"formula": "Cd2GeO4", "space_group": "Pnma", "property": "relaxed structure and ground state", "method": {"name": "LDA", "program": "dft", "in_general": "The crystal is relaxed with density functional theory in a plane-wave PAW code, using LDA, the local density approximation, with spin. DFT starts from a learned potential's guess (PET-MAD or PET-OMat) where that lies near the starting structure, and from the starting structure too where the guess goes far. A few collinear magnetic orders are tried wherever a moment survives, and the relaxation keeps the starting symmetry unless such an order lowers it. All this is at 0 K, for perfectly ordered crystals, without zero-point energy, spin–orbit coupling, a Hubbard U or long-range dispersion forces.", "caveats": ["Its PAW files were made for PBE, and in tests two programs' LDA formation energies typically differed by 0.01 eV per atom, and by 0.02 in oxides."]}, "structure": {"cell": {"a": 11.013, "b": 6.489, "c": 5.16}, "sites": [["Cd", "4a", 0, 0, 0], ["Cd", "4c", 0.2198, 0.25, 0.4882], ["Ge", "4c", 0.4013, 0.25, 0.9344], ["O", "4c", 0.0484, 0.25, 0.711], ["O", "4c", 0.4032, 0.25, 0.2708], ["O", "8d", 0.1659, 0.5367, 0.2773]], "relaxed_in": "LDA", "starting_structure": "a measured one from the Crystallography Open Database", "before_relaxation": {"space_group": "Pnma", "cell": {"a": 11.12, "b": 6.57, "c": 5.19}, "sites": [["Cd", "4a", 0, 0, 0], ["Cd", "4c", 0.221, 0.25, 0.478], ["Ge", "4c", 0.4, 0.25, 0.93], ["O", "4c", 0.041, 0.25, 0.706], ["O", "4c", 0.4, 0.25, 0.254], ["O", "8d", 0.164, 0.528, 0.276]]}}, "values": {"volume_Å3_per_atom": 13.17, "density_g_per_cm3": 6.51, "formation_energy_eV_per_atom": -1.606, "band_gap_eV": 1.15, "least_direct_gap_eV": 1.15, "magnetic_order": "none"}, "measured": ["Measured at an unlisted temperature: a = 11.120 Å, b = 6.570 Å and c = 5.190 Å (Kristallografiya 17, 217, 1972; COD 1525661). The relaxed volume is 2.8% smaller. In the measured cell, the relaxed fractional coordinates put every atom within 0.10 Å of its measured place."], "notes_on_the_results": {"notes": ["Relaxed Cd₂GeO₄: space group Pnma, 28 atoms in the primitive cell, 13.17 Å³ per atom, 6.51 g/cm³", "Neighbours: Cd1 has 6 O (4 at 2.27 and 2 at 2.33 Å) [CdO₆ octahedron, angles 73 to 107°]. Cd2 has 6 O at 2.21 to 2.39 Å [CdO₆ octahedron, angles 71 to 113°]. Ge has 4 O (1 at 1.74, 2 at 1.77 and 1 at 1.79 Å) [GeO₄ tetrahedron, angles 101 to 118°]. O1 has 1 Ge at 1.79 Å and 3 Cd (1 at 2.21 and 2 at 2.27 Å). O2 has 1 Ge at 1.74 Å and 3 Cd (2 at 2.27 and 1 at 2.31 Å). O3 has 1 Ge at 1.77 Å and 3 Cd (1 at 2.24, 1 at 2.33 and 1 at 2.39 Å). The shortest Cd–Ge distance is 2.97 Å, Cd–Cd 3.24 Å and Ge–Ge 3.96 Å.", "Formation energy: −1.606 eV per atom, from hcp Cd (space group P6_3/mmc), Ge (space group Fd-3m) and O₂ molecules.", "Magnetism: no moments survive from a start with parallel spins.", "Band gap (LDA): 1.15 eV, direct, at Γ."]}, "run_times": {"this_calculation": ["The learned potential PET-MAD, first guess at the structure, which DFT may not use (28 atoms): 11 s on 4 vCPUs (AMD EPYC).", "LDA single point, 2 runs (28 atoms): 36 s (36 k-points, spin-polarised) and 36 s (108 k-points) on 4 vCPUs (Intel Xeon).", "LDA relaxation (28 atoms, 36 k-points, 6 steps): 7 s on 16 vCPUs (AMD EPYC).", "LDA single point with band energies (28 atoms, 24 k-points, bands at 54 k-points): 15 s on 16 vCPUs (Intel Xeon).", "LDA single point with band energies (28 atoms, 24 k-points, bands at 4 k-points): 14 s on 4 vCPUs (Intel Xeon).", "Together these used 12 vCPU-minutes."]}}